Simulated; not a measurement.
{"formula": "La2Pd4CuAs3", "space_group": "P-4m2", "property": "optical response and colour of a metal", "method": {"name": "r²SCAN", "program": "dft", "known_error": "In our tests on 21 metals, its reflectance near 633 nm missed the measured one by 4 percentage points in the median, but by 19 to 28 in copper, TiN and AuAl₂, and in an earlier test by 38 in VN."}, "notes": ["The spectrum is that of independent particles, without local fields or spin–orbit coupling. The free electrons' damping isn't calculated, but taken as 0.1 eV. The transitions between bands are smeared by 0.1 eV, and their lifetimes, which would smooth peaks and dips, are left out.", "A reflectance is a flat surface's at normal incidence, and the colour is that of its mirror reflection in daylight. They and ε are means over polarisations. The film is free-standing and has that mean ε, and the sunlight is AM1.5G. The sphere is far smaller than the wavelength, and a value for a range is a mean over photon energy.", "r²SCAN misplaces the f levels of La, so the transitions from or to them are unreliable.", "The lowest plasmon is taken as the first energy at which ε₁ rises through zero with an ε₂ under 2, or under 5 if that zero is sharp. The strongest peak of energy loss can lie far higher. Over 8 eV ε₁ often grazes zero, so the plasmon can be many eV wide, and another zero could have counted. Its energy hasn't been tested against measurement."], "structure": {"cell": {"a": 4.375, "c": 10.013}, "sites": [["La", "2g", 0, 0.5, 0.2481], ["Pd", "1a", 0, 0, 0], ["Pd", "1b", 0.5, 0.5, 0], ["Pd", "2g", 0, 0.5, 0.6176], ["Cu", "1c", 0.5, 0.5, 0.5], ["As", "1d", 0, 0, 0.5], ["As", "2g", 0, 0.5, 0.8637]], "relaxed_in": "r²SCAN", "starting_structure": "a calculated one from the Alexandria database"}, "values": {"unscreened_plasma_energy_of_free_electrons_eV": 3.48, "least_unscreened_plasma_energy_over_polarisations_eV": 1.99, "polarisation_of_plasmon_and_onset": "across c", "lowest_plasmon_eV": 13.38, "interband_onset_eV": null, "reflectance_percent": {"450 nm": 44, "550 nm": 45, "633 nm": 44, "650 nm": 45}, "permittivity_at_633_nm": {"ε1": 2.4, "ε2": 13}, "interband_ε2": {"0.5 eV": 55, "0.75 eV": 37, "1 eV": 19, "1.25 eV": 15, "1.5 eV": 19, "2 eV": 12, "3 eV": 11, "5 eV": 8.0}, "colour_CIELAB": {"L*": 72, "a*": -1, "b*": 1, "C*": 1}, "sunlight_absorbed_by_an_opaque_piece_percent": 49, "daylight_through_a_10_nm_film_percent": 32, "width_of_hyperbolic_range_eV": 0.0, "absorption_of_a_small_sphere_in_water_um2_per_um3": {"400 to 700 nm": 17, "700 to 1350 nm": 7.7}, "mean_interband_ε2_from_800_to_2500_nm": 27}, "ground_state": {"method": "r²SCAN", "program": "dft", "energy_above_hull_meV_per_atom": 40, "magnetic_order": "none"}, "notes_on_the_results": {"notes": ["The free electrons' plasma energy is 3.48 eV (4.0 across c and 2.0 along c). The plasmon is given for light polarised across c, where the crystal conducts best. That polarisation's ε₁ first rises through zero at 1.22 eV, but with an ε₂ of 13 that is too damped to count as a plasmon. The lowest zero that is sharp, or has little loss, is the plasmon at 13.38 eV.", "Up to 8 eV, the mean ε₂ of the transitions between bands has a local peak of 56 at 0.5 eV. For light polarised across c, the ε₂ of the transitions between bands is already over 1 at 0.3 eV, the lowest energy that is looked at, so no onset is given. A clear window, in which it stays under 1 just above the plasmon, is looked for only where the plasmon lies under 5 eV.", "At 633 nm, by axis, ε is 5.2 + 12i across c and −3.2 + 13i along c. Depending on the polarisation, it reflects 40% across c and 52% along c, a contrast of 12 points.", "The absorption of a small sphere of it in water has no strong, clear peak between 0.5 and 5 eV, but rises to 53 μm² per μm³ by 5 eV. The sphere's plasmon needs ε₁ near −3.5 and a small ε₂.", "From 1.48 eV to 2.19 eV, ε₁ is negative for one polarisation and positive for another, and that is the widest of several such stretches. But to count as hyperbolic it has to be larger in size than ε₂ in both, and no such range is 0.05 eV wide. Within that stretch it comes nearest at 1.92 eV, where ε is 4.7 + 12i across c and −3.6 + 14i along c."]}, "run_times": {"this_property": ["r²SCAN single point with independent-particle optics (10 atoms, 294 k-points, 147-point k-mesh for the optics, 181 bands, k·p interpolation between the k-points): 97 s on 4 vCPUs (AMD EPYC)."]}}